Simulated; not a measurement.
{"formula": "TaRhSi", "space_group": "Pnma", "property": "orbital make-up of the electronic states", "method": {"name": "r²SCAN, with Löwdin's projections of the states", "program": "our DFT code", "known_error": "In our tests on 61 crystals, our DFT code and VASP agreed within 0.05 eV on a centre and 1 point on a share nine times in ten, but another choice of orbitals often changes a share by 10 to 60% of itself, and typically moves a centre by 0.1 eV, or by 0.3 for an early metal's d and 0.7 for a metal's p."}, "notes": ["Our DFT code projects the states on free atoms' orbitals, made orthogonal by Löwdin's method, and our own script averages over energy, so counts and shares are approximate.", "A shell's centre is the mean energy of the middle 80% of its filled states, over all its element's atoms, and its marks are the means around their 10% and 90% points. Its count includes its share of the bonds, so a formally empty shell has one too.", "Energies are from the Fermi level, and states are counted down to −12 eV, or −17 for Ta 5d and Si 3p. A shell may have gaps between its marks, so its centre is a mean and needn't be a level. Weight in a distant band can pull a mark far out, and the centre too.", "Densities of states are of both spins, and are converged to about 5%, except beside narrow peaks and in dips. Those at the Fermi level are averaged over about 0.1 eV, so beside a steep edge they take in its tail.", "The rest of the states lies in shells that aren't named, such as most elements' outer s, or in no orbital, as between the atoms. Most metals' empty p shells aren't projected on, so their neighbours' counts and shares take in part of that weight.", "These states are calculated without spin–orbit coupling, which would split Ta 5d."], "structure": {"cell": {"a": 6.378, "b": 3.738, "c": 7.292}, "sites": [["Ta", "4c", 0.0254, 0.25, 0.1728], ["Rh", "4c", 0.1443, 0.25, 0.564], ["Si", "4c", 0.2679, 0.25, 0.8755]], "relaxed_in": "r²SCAN", "starting_structure": "a measured one from the Crystallography Open Database"}, "values": {"filled_shells": {"Ta 5d": {"electrons_per_atom": 4.0, "centre_eV": -2.83, "lower_mark_eV": -6.8, "upper_mark_eV": -0.6}, "Rh 4d": {"electrons_per_atom": 8.3, "centre_eV": -3.57, "lower_mark_eV": -5.9, "upper_mark_eV": -1.3}, "Si 3p": {"electrons_per_atom": 2.9, "centre_eV": -4.32, "lower_mark_eV": -6.6, "upper_mark_eV": -1.3}}, "states_at_the_fermi_level_per_eV_per_atom": 0.17, "mean_states_per_eV_per_atom_in_ranges_from_the_fermi_level": {"−1.5 to 0 eV": 0.59, "−0.3 to 0 eV": 0.26, "0 to 0.3 eV": 0.15, "0 to 1.5 eV": 0.47}, "shares_at_the_fermi_level_percent": {"Ta 5d": 49, "Rh 4d": 38, "Si 3p": 8, "the rest": 5}, "states_at_the_fermi_level_per_eV_per_atom_of_its_element": {"Ta 5d": 0.25, "Rh 4d": 0.19, "Si 3p": 0.042}}, "ground_state": {"method": "r²SCAN", "program": "our DFT code", "energy_above_hull_meV_per_atom": 0, "magnetic_order": "none"}, "notes_on_the_results": {"notes": ["Within 1.5 eV of the Fermi level the density of states, per eV and atom and averaged over about 0.1 eV, is highest (0.86) at +1.10 eV. It stays above half of that from +0.88 to +1.38 eV. Within 1.5 eV of the Fermi level it is lowest (0.14) at +0.10 eV."]}, "run_times": {"this_property": ["Our DFT code, r²SCAN single point with density of states (12 atoms, 300 k-points, 1,782-point k-mesh for the density of states): 22 s on 16 vCPUs (AMD EPYC)."]}}